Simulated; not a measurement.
{"formula": "Ba2YPtO6", "space_group": "Fm-3m", "property": "band gap", "method": {"name": "HSE06, without phonons or spin–orbit coupling", "program": "The DFT code, with its own PAW data", "known_error": "In our one test on a magnet of a 4d or 5d metal HSE06's gap was about 2 eV wider than the measured one, and in 44 magnetic insulators of 3d metals it missed by 0.7 eV on average."}, "notes": ["HSE06 with spin–orbit coupling isn't set up here for magnets.", "Spin–orbit coupling, which is left out, may change this gap.", "The remaining notes are on the crystal's structure and ground state.", "Without a U, r²SCAN can turn an insulating oxide or halide with moments into a metal.", "The magnetic orders were compared without spin–orbit coupling, which is strong on Pt, and can change which is lowest.", "r²SCAN can give a metal moments that are too large, or that the real one lacks, and can choose the wrong order."], "caution": "Some of these results are doubtful; see the notes after them.", "values": {"band_gap_eV": 0.34, "gap_type": null, "least_direct_gap_eV": null, "band_gap_with_spin_orbit_eV": null, "sizes_of_the_largest_moments_within_atomic_spheres_μB": {"Pt": 0.44}}, "structure": {"cell": {"a": 8.365}, "sites": [["Ba", "8c", 0.25, 0.25, 0.25], ["Y", "4a", 0, 0, 0], ["Pt", "4b", 0.5, 0.5, 0.5], ["O", "24e", 0.2635, 0, 0]], "relaxed_in": "r²SCAN", "starting_structure": "a calculated one from the Alexandria database"}, "ground_state": {"method": "r²SCAN", "program": "dft", "energy_above_hull_meV_per_atom": 0, "band_gap_eV": 0.0, "band_gap_with_spin_orbit_eV": 0.0, "magnetic_order": "ferromagnetic"}, "notes_on_the_results": {"notes": ["By itself the majority spin has a gap of 4.10 eV, and the minority spin one of 0.34.", "The band edges were sought over the whole zone, but the least direct gap wasn't.", "HSE06's state is the lowest that the DFT code found in a search among other orbitals, spin states and valences, in the ground state's cell and magnetic order.", "It lies 16 meV per atom below the state that HSE06 reaches without a search, which has no gap.", "Its electrons have less symmetry than the structure, which wasn't relaxed in that state.", "A distortion would probably widen the gap.", "The search can miss a lower state, and doesn't try orders of the charges or orbitals that need a larger cell.", "The gap is from a k-mesh of 125 points, and changes by under 1% on one of 343.", "HSE06 can hold up moments and open a false gap in a compound of a 4d or 5d metal that is really a metal, as many ruthenates and molybdates are.", "The remaining notes are on the crystal's structure and ground state.", "The Pt ions lie on a symmetry axis and, by a rough count from the net moment, may have their d level partly filled. Uniform strains that split it led to no clearly lower state, but no run started from a Jahn–Teller distortion that alternates from ion to ion. So r²SCAN could have missed a gap that needs such a distortion, or an order of the orbitals or charges.", "Spin–orbit coupling takes the ground state's largest spin moment from 0.34 to 0.14 μB."]}, "run_times": {"this_property": ["HSE06 single point (10 atoms, 5×5×5 k-mesh, spin-polarised): 42 s on 16 vCPUs (Intel Xeon).", "HSE06 search for a lower state of the electrons (10 atoms, 5×5×5 k-mesh, spin-polarised): 22 min on 16 vCPUs (Intel Xeon).", "HSE06 single point with a search for the band edges (10 atoms, 5×5×5 k-mesh, spin-polarised): 47 s on 16 vCPUs (Intel Xeon).", "HSE06 single point with a search for the band edges, on a denser k-mesh (10 atoms, 7×7×7 k-mesh, spin-polarised): 2.4 min on 16 vCPUs (Intel Xeon).", "Together these used 7.0 vCPU-hours."]}}